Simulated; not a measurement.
{"formula": "Hf9InAl2", "space_group": "P4/mmm", "property": "electric field gradients and quadrupole couplings", "method": {"name": "r²SCAN", "program": "dft", "known_error": "In our tests on 74 crystals, 83 quadrupole couplings of various elements lay typically 10% from the measured ones, and within 25% four times in five, though small ones can be far off."}, "notes": ["The gradients are for atoms at rest. Vzz is the tensor's principal value of largest size. A coupling is the size of eQVzz/h, for the isotope's tabulated quadrupole moment Q (Stone, IAEA, INDC(NDS)-0833, 2021). A site's number counts its element's sites in the structure's order.", "Spin–orbit coupling is left out, which can move the gradients at and beside Hf and In. In our tests it moved some heavy elements' by next to nothing, and Bi's in Bi₂Se₃ by over half."], "caution": "Some of these results are doubtful; see the notes after them.", "structure": {"cell": {"a": 4.352, "c": 13.059}, "sites": [["Hf", "1a", 0, 0, 0], ["Hf", "2e", 0, 0.5, 0.5], ["Hf", "2g", 0, 0, 0.3357], ["Hf", "4i", 0, 0.5, 0.1723], ["In", "1c", 0.5, 0.5, 0], ["Al", "2h", 0.5, 0.5, 0.3352]], "relaxed_in": "r²SCAN", "starting_structure": "a calculated one from the Alexandria database"}, "values": {"sites": {"Hf1": {"Vzz_1e21_V_per_m2": -14.7, "asymmetry": 0.0, "isotope": "177Hf", "quadrupole_coupling_size_MHz": 1198, "highest_NQR_line_MHz": 257}, "Hf2": {"Vzz_1e21_V_per_m2": -6.02, "asymmetry": 0.15, "isotope": "177Hf", "quadrupole_coupling_size_MHz": 491, "highest_NQR_line_MHz": 105}, "Hf3": {"Vzz_1e21_V_per_m2": -6.5, "asymmetry": 0.0, "isotope": "177Hf", "quadrupole_coupling_size_MHz": 530, "highest_NQR_line_MHz": 113}, "Hf4": {"Vzz_1e21_V_per_m2": -11.5, "asymmetry": 0.05, "isotope": "177Hf", "quadrupole_coupling_size_MHz": 939, "highest_NQR_line_MHz": 201}, "In": {"Vzz_1e21_V_per_m2": 1.66, "asymmetry": 0.0, "isotope": "115In", "quadrupole_coupling_size_MHz": 31.0, "highest_NQR_line_MHz": 5.17}, "Al": {"Vzz_1e21_V_per_m2": -0.15, "asymmetry": 0.0, "Vzz_axis": "along c", "isotope": "27Al", "quadrupole_coupling_size_MHz": 0.539, "highest_NQR_line_MHz": 0.162}}}, "ground_state": {"method": "r²SCAN", "program": "dft", "energy_above_hull_meV_per_atom": 11, "magnetic_order": "none"}, "notes_on_the_results": {"notes": ["By Löwdin's projections, Al's p orbital along the axis of Vzz holds 0.85 electrons, and the two across it 0.84 each on average. These counts move charge from anions to cations, so they compare only between sites with like neighbours, and to about 0.03 electron. In our tests an imbalance of under 0.2 electron followed the gradient poorly.", "At Hf1, Hf2, Hf3, Hf4 and In, a coarser mesh of k-points may change the gradient by up to a quarter, or by 0.04 × 10²¹ V/m² where it is small."]}, "run_times": {"this_property": ["r²SCAN single point with electric field gradients (12 atoms, 768 k-points): 19 s on 16 vCPUs (AMD EPYC).", "r²SCAN single point with electric field gradients (12 atoms, 384 k-points): 55 s on 4 vCPUs (Intel Xeon).", "r²SCAN single point (12 atoms, 384 k-points): 50 s on 4 vCPUs (AMD EPYC).", "Together these used 12 vCPU-minutes."]}}